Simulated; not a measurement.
{"formula": "(HCl)2(Cl2)", "space_group": "Cm", "property": "spin–orbit splittings at the band edges", "method": {"name": "r²SCAN with spin–orbit coupling", "program": "dft", "known_error": "In our tests on 11 semiconductors with no atom heavier than tellurium, r²SCAN's split-off energies were typically 5% under the measured ones (in Carrier and Wei, arXiv:cond-mat/0403409), while its gaps are usually too narrow, and its spin splittings have had only one test against measurement (Sakano et al., arXiv:1205.3005)."}, "notes": ["The bands, and so the gap, were made self-consistent with spin–orbit coupling, with no atom moved.", "Coordinates of k are in the reciprocal axes of the conventional cell.", "The remaining notes are on the crystal's structure and ground state.", "In a crystal of molecules, the gap in r²SCAN+rVV10 was typically 35 to 45% narrower than by G₀W₀ in our tests."], "values": {"r²SCAN_gap_without_the_coupling_eV": 2.92, "r²SCAN_gap_with_the_coupling_eV": 2.91, "valence_top_at": "Γ", "conduction_bottom_at": "zone-boundary point k = (1, 0, −0.5)", "valence_spin_splitting_meV": 0, "valence_spin_splitting_coefficient_α_eV_Å": "under 0.05", "conduction_spin_splitting_meV": 0, "conduction_spin_splitting_coefficient_α_eV_Å": "under 0.05"}, "structure": {"cell": {"a": 6.437, "b": 3.859, "c": 10.673, "beta": 103}, "sites": [["H", "2a", 0, 0, 0], ["H", "2a", 0.1276, 0, 0.5788], ["Cl", "2a", 0.1354, 0, 0.9275], ["Cl", "2a", 0.3242, 0, 0.6402], ["Cl", "2a", 0.4338, 0, 0.1847], ["Cl", "2a", 0.6242, 0, 0.3621]], "relaxed_in": "r²SCAN+rVV10", "starting_structure": "a calculated one from the Alexandria database"}, "ground_state": {"method": "r²SCAN+rVV10", "program": "dft", "energy_above_hull_meV_per_atom": 29, "magnetic_order": "none"}, "notes_on_the_results": {"notes": ["Without the coupling, neither edge is a threefold level that lies clear of the other bands, so no split-off energy is given.", "Spins at the valence edge: the band's two branches lie within 1 meV of each other. Near Γ they have no splitting that is linear in k, or one with a coefficient under 0.05 eV Å. The fit gives about 0.006, which is too small to be resolved here.", "Spins at the conduction edge: the band's two branches lie within 1 meV of each other. Near the zone-boundary point k = (1, 0, −0.5) they have no splitting that is linear in k, or one with a coefficient under 0.05 eV Å."]}, "run_times": {"this_property": ["r²SCAN single point, 2 runs (6 atoms): 3 s (72 k-points) and 6 s (300 k-points) on 4 vCPUs (AMD EPYC).", "r²SCAN single point with band energies, 3 runs (6 atoms, 72 k-points): from 3 s (bands at 10 k-points) to 7 s (bands at 147 k-points) on 4 vCPUs (AMD EPYC), summing to 14 s.", "r²SCAN+SOC single point with band energies (6 atoms, 72 k-points, with a search for the band edges over many further k-points): 9 s on 16 vCPUs (Intel Xeon).", "Together these used 3.9 vCPU-minutes."]}}